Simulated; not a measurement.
{"formula": "LiTl2MoCl6", "space_group": "R-3m", "property": "relaxed structure and formation energy", "method": {"name": "r²SCAN+U+rVV10 (U = 2.7 eV on Mo)", "program": "our DFT code", "known_error": "On oxides and halides with a U in our tests, it missed measured formation enthalpies by 0.03 eV per atom and volumes by 2% on average. Its competing phases and elements may have used any of our builds. Put on one zero, their energies agreed within 0.13 meV per atom in nine of ten, but about one magnetic run in fifty ended in another state."}, "notes": ["A learned potential took the relaxation's first steps, and DFT finished it. No distortion of lower symmetry was looked for, except any that an order of spins or orbitals brings, so the crystal may be unstable against one.", "The values with spin–orbit coupling rest on a further run, with no atom moved and the spins started along c. All the others leave it out. In our tests on six compounds, our DFT code and VASP differed by 0.01 eV per atom on average in the coupling's effect on the formation energy.", "The hull is built from a list of measured and predicted phases of these elements, in the same method. Most of those were relaxed by a learned potential and then loosely by DFT, which in a few left the potential's cell as it was.", "The energies of the metals with a U, and of O₂, F₂ and Cl₂, each have a shift that is fitted to measured formation enthalpies.", "A label such as Tl1 counts that element's sites, in the structure's order.", "The formation energy is relative to bcc Li, hcp Tl, Mo's fitted energy and Cl₂'s fitted energy.", "Our list of phases has no other structure of this formula, so none was compared.", "Its gap is called direct or indirect in the zone of the magnetic cell, which is twice as large as the crystal's primitive cell and folds its bands.", "r²SCAN+U+rVV10 can choose the wrong magnetic order, or give one to a crystal that really has none."], "caution": "Some of these results are doubtful; see the notes after them.", "structure": {"cell": {"a": 6.956, "c": 35.1}, "sites": [["Li", "6c", 0, 0, 0.0862], ["Tl", "6c", 0, 0, 0.2055], ["Tl", "6c", 0, 0, 0.3726], ["Mo", "3a", 0, 0, 0], ["Mo", "3b", 0, 0, 0.5], ["Cl", "18h", 0.165, 0.835, 0.9587], ["Cl", "18h", 0.1656, 0.8344, 0.5404]], "relaxed_in": "r²SCAN+U+rVV10 (U = 2.7 eV on Mo)", "before_relaxation": {"source": "a calculated one from the Alexandria database", "space_group": "R-3m", "cell": {"a": 7.113, "c": 36.02}, "sites": [["Li", "6c", 0, 0, 0.0852], ["Tl", "6c", 0, 0, 0.2003], ["Tl", "6c", 0, 0, 0.3713], ["Mo", "3a", 0, 0, 0], ["Mo", "3b", 0, 0, 0.5], ["Cl", "18h", 0.1604, 0.8396, 0.9596], ["Cl", "18h", 0.1631, 0.8369, 0.5393]]}}, "values": {"formation_energy_eV_per_atom": -1.429, "energy_above_hull_meV_per_atom": 0, "band_gap_eV": 3.53, "gap_is_direct": false, "least_direct_gap_eV": 3.54, "density_g_per_cm3": 4.91, "volume_Å3_per_atom": 24.51, "magnetic_order": "antiferromagnetic", "kind_of_order_is_decided_in_this_method": true, "net_moment_μB_per_formula_unit": 0.0, "formation_energy_with_spin_orbit_eV_per_atom": -1.389, "band_gap_with_spin_orbit_eV": 3.35, "dimensions_of_bonding": 3, "is_polar": false, "nearest_neighbours_Å": {"Mo–Cl": 2.45, "Li–Cl": 2.46, "Tl–Cl": 3.44}, "neighbours": {"Li": "6 Cl (3 at 2.46 and 3 at 2.54 Å) [LiCl₆ octahedron, angles 86 to 92°]", "Tl1 and Tl2": "12 Cl at 3.44 to 3.65 Å", "Mo1 and Mo2": "6 Cl at 2.45 to 2.46 Å [MoCl₆ octahedron]", "Cl1 and Cl2": "1 Mo at 2.45 to 2.46 Å, 1 Li at 2.46 to 2.54 Å and 4 Tl at 3.44 to 3.65 Å"}, "shortest_distances_of_other_pairs_Å": {"Li–Mo": 3.02}, "lowest_mixture_of_other_formulas": [{"formula": "Tl3Mo2Cl9", "space_group": "R3m", "share_of_atoms": 0.7, "formation_energy_eV_per_atom": -1.269, "structure_is_from": "our own calculations"}, {"formula": "LiCl", "space_group": "Fm-3m", "share_of_atoms": 0.2, "formation_energy_eV_per_atom": -2.07, "structure_is_from": "the Materials Project"}, {"formula": "TlCl", "space_group": "Pm-3m", "share_of_atoms": 0.1, "formation_energy_eV_per_atom": -1.158, "structure_is_from": "the Materials Project"}], "energy_above_that_mixture_meV_per_atom": -11}, "notes_on_the_results": {"notes": ["Through its 6 Cl, Li shares faces with 7 Tl and 1 Mo, and corners with 3 Tl and 3 Mo. Through its 12 Cl, Tl1 shares faces with 4 Li, 7 Tl and 3 Mo, and corners with 9 Tl and 3 Mo. Through its 12 Cl, Tl2 shares faces with 3 Li, 7 Tl and 4 Mo, and corners with 3 Li and 9 Tl. Through its 6 Cl, Mo1 shares faces with 2 Li and 6 Tl, and corners with 6 Tl. Through its 6 Cl, Mo2 shares faces with 8 Tl, and corners with 6 Li.", "Occupations of the d shells' natural orbitals, out of 1 for each spin, with U = 2.7 eV on Mo: Mo1, majority 0.99 × 3, 0.36 × 2 and minority 0.29 × 2, 0.11, 0.10 × 2; Mo2, majority 0.99 × 3, 0.35, 0.34 and minority 0.28 × 2, 0.10 × 3.", "Its band edges weren't searched for again with spin–orbit coupling, so its gap with that may be too wide.", "The gap in r²SCAN+U+rVV10 may be too narrow, but a U on Mo or W can also open a gap in a crystal that is really a metal."]}, "run_times": {"relaxation_and_ground_state": ["The learned potential PET-MAD, first guess at the structure, which DFT may not use (20 atoms): 17 s on 4 vCPUs (AMD EPYC).", "Our DFT code, r²SCAN+U+rVV10 single point, 4 runs (20 atoms, spin-polarised): from 12 s (16 k-points, light settings) to 21 s (25 k-points) on 4 vCPUs (Intel Xeon), summing to 64 s.", "Our DFT code, r²SCAN+U+rVV10 single point, 5 runs (spin-polarised, light settings): from 12 s (40 atoms, 8 k-points) to 32 s (80 atoms, 8 k-points) on 16 vCPUs (Intel Xeon), summing to 98 s.", "Our DFT code, r²SCAN+U+rVV10 relaxation, 4 runs (spin-polarised): from 14 s (20 atoms, 25 k-points, 7 steps) to 58 s (40 atoms, 54 k-points, 2 steps) on 16 vCPUs (Intel Xeon), summing to 1.9 min.", "Our DFT code, r²SCAN+U+rVV10 single point (20 atoms, 16 k-points, light settings): 34 s on 4 vCPUs (Intel Xeon).", "Our DFT code, r²SCAN+U+rVV10 single point with band energies, 3 runs (40 atoms, spin-polarised): from 33 s (9 k-points, bands at 11 k-points) to 2.6 min (54 k-points, bands at 21 k-points) on 16 vCPUs (Intel Xeon), summing to 4.7 min.", "Our DFT code, r²SCAN+U+rVV10+SOC single point with band energies (40 atoms, 9 k-points, bands at 11 k-points): 57 s on 16 vCPUs (Intel Xeon).", "Together these used 2.6 vCPU-hours."]}}